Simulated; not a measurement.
{"formula": "Sc2Rh2GaAl3", "space_group": "Cm", "property": "orbital make-up of the electronic states", "method": {"name": "r²SCAN, with Löwdin's projections of the states", "program": "our DFT code", "known_error": "In our tests on 61 crystals, our DFT code and VASP agreed within 0.05 eV on a centre and 1 point on a share nine times in ten, but another choice of orbitals often changes a share by 10 to 60% of itself, and typically moves a centre by 0.1 eV, or by 0.3 for an early metal's d and 0.7 for a metal's p."}, "notes": ["Our DFT code projects the states on free atoms' orbitals, made orthogonal by Löwdin's method, and our own script averages over energy, so counts and shares are approximate.", "A shell's centre is the mean energy of the middle 80% of its filled states, over all its element's atoms, and its marks are the means around their 10% and 90% points. Its count includes its share of the bonds, so a formally empty shell has one too.", "Energies are from the Fermi level, and states are counted down to −12 eV, or −17 for Sc 3d, Ga 4s, Ga 4p and Al 3p. A shell may have gaps between its marks, so its centre is a mean and needn't be a level. Weight in a distant band can pull a mark far out, and the centre too.", "Densities of states are of both spins, and are converged to about 5%, except beside narrow peaks and in dips. Those at the Fermi level are averaged over about 0.1 eV, so beside a steep edge they take in its tail.", "The rest of the states lies in shells that aren't named, such as most elements' outer s, or in no orbital, as between the atoms. Most metals' empty p shells aren't projected on, so their neighbours' counts and shares take in part of that weight.", "The d shell of Sc is wide enough to take in part of the neighbours' states, so its weight in the filled states and at the Fermi level can be too high."], "values": {"filled_shells": {"Sc 3d": {"electrons_per_atom": 1.7, "centre_eV": -2.08, "lower_mark_eV": -5.4, "upper_mark_eV": -0.2}, "Rh 4d": {"electrons_per_atom": 8.5, "centre_eV": -2.89, "lower_mark_eV": -4.5, "upper_mark_eV": -1.3}, "Ga 4s": {"electrons_per_atom": 1.1, "centre_eV": -6.91, "lower_mark_eV": -8.9, "upper_mark_eV": -2.3}, "Ga 4p": {"electrons_per_atom": 2.4, "centre_eV": -3.08, "lower_mark_eV": -6.4, "upper_mark_eV": -0.5}, "Al 3p": {"electrons_per_atom": 2.2, "centre_eV": -3.1, "lower_mark_eV": -6.8, "upper_mark_eV": -0.5}}, "states_at_the_fermi_level_per_eV_per_atom": 0.58, "mean_states_per_eV_per_atom_in_ranges_from_the_fermi_level": {"−1.5 to 0 eV": 0.56, "−0.3 to 0 eV": 0.56, "0 to 0.3 eV": 0.58, "0 to 1.5 eV": 0.43}, "shares_at_the_fermi_level_percent": {"Sc 3d": 38, "Al 3p": 26, "Rh 4d": 16, "Ga 4p": 9, "Ga 4s": 1, "the rest": 10}, "states_at_the_fermi_level_per_eV_per_atom_of_its_element": {"Sc 3d": 0.88, "Rh 4d": 0.37, "Ga 4s": 0.042, "Ga 4p": 0.41, "Al 3p": 0.41}}, "structure": {"cell": {"a": 9.492, "b": 4.145, "c": 6.86, "beta": 90.31}, "sites": [["Sc", "2a", 0, 0, 0], ["Sc", "2a", 0.142, 0, 0.5053], ["Rh", "2a", 0.2777, 0, 0.0007], ["Rh", "2a", 0.8602, 0, 0.5033], ["Ga", "2a", 0.4351, 0, 0.7025], ["Al", "2a", 0.4241, 0, 0.3074], ["Al", "2a", 0.7148, 0, 0.2008], ["Al", "2a", 0.7139, 0, 0.8061]], "relaxed_in": "r²SCAN", "starting_structure": "a calculated one from the Open Quantum Materials Database"}, "ground_state": {"method": "r²SCAN", "program": "our DFT code", "energy_above_hull_meV_per_atom": 74, "magnetic_order": "none"}, "notes_on_the_results": {"notes": ["Within 1.5 eV of the Fermi level the density of states, per eV and atom and averaged over about 0.1 eV, is highest (0.88) at the upper end of that range. Within 1.5 eV of the Fermi level it is lowest (0.24) at +0.90 eV."]}, "run_times": {"this_property": ["Our DFT code, r²SCAN single point with density of states (8 atoms, 405 k-points, 2,890-point k-mesh for the density of states): 48 s on 16 vCPUs (AMD EPYC)."]}}